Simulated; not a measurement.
{"formula": "Ba2In5P5", "space_group": "Pnma", "property": "point defect", "of": {"defect": "Ba vacancy", "site": ["Ba", "4c", 0.0415, 0.25, 0.63]}, "method": {"name": "HSE06 supercell at one k-point, with the atoms held where r²SCAN+rVV10 left them after a search in PBEsol, and corrected for its size", "program": "VASP 6.6.1, with our DFT code for the band gap and the permittivities, and pydefect 0.10.1 for the correction"}, "notes": ["Charges from +2 to −2 were calculated, in a supercell of 144 atoms whose images lie 12.5 Å apart. There, at one mean-value k-point, away from Γ, VASP relaxed twelve defect structures with PBEsol, and then, with r²SCAN+rVV10, the best at each charge that the defect held. A relaxation stops, often at its first step in the second functional, once it is predicted to gain under 4 meV more in the first or 8 meV in the second, and that gain is counted. One that runs out of steps may have up to 50 meV left. The size correction (after Kumagai and Oba) uses a static permittivity of 18 to 22 by axis. Of two sites it is on the one that is lowest at a charge of 0, by 0.56 eV in PBEsol. Its other charges were started only there, and on another site its levels may differ.", "VASP then ran HSE06 on one of the defect's structures and on the perfect cell, with the atoms held. Those are the states that were stable in r²SCAN or might become so, and the hybrid hasn't tested any other charge. The valence-band top is the perfect cell's highest level, moved by r²SCAN's step from its k-point to the true top, and the gap of 0.9 eV is HSE06's by our DFT code."], "caution": "Some of these results are doubtful; see the notes after them.", "structure": {"cell": {"a": 17.316, "b": 4.17, "c": 17.519}, "sites": [["Ba", "4c", 0.0196, 0.25, 0.1216], ["Ba", "4c", 0.0415, 0.25, 0.63], ["In", "4c", 0.1576, 0.25, 0.3102], ["In", "4c", 0.1717, 0.25, 0.9412], ["In", "4c", 0.2897, 0.25, 0.6258], ["In", "4c", 0.3134, 0.25, 0.2767], ["In", "4c", 0.3298, 0.25, 0.9725], ["P", "4c", 0.084, 0.25, 0.4412], ["P", "4c", 0.1046, 0.25, 0.8088], ["P", "4c", 0.3025, 0.25, 0.1249], ["P", "4c", 0.3849, 0.25, 0.5116], ["P", "4c", 0.3917, 0.25, 0.7353]], "relaxed_in": "r²SCAN+rVV10", "starting_structure": "a measured one from the Crystallography Open Database"}, "values": {"host_band_gap_eV": 0.86, "stable_charges": null, "transition_levels": [{"charges": "0/-1", "above_valence_band_eV": null, "below_conduction_band_eV": null}, {"charges": "-1/-2", "above_valence_band_eV": null, "below_conduction_band_eV": null}]}, "ground_state": {"method": "r²SCAN+rVV10", "program": "our DFT code", "energy_above_hull_meV_per_atom": 0, "magnetic_order": "none"}, "notes_on_the_results": {"notes": ["As the Fermi level rises through the gap, the defect's charge seems to go from 0 to −1, then −2. (0/−1) isn't settled: at a charge of 0, a further hole may well be held like the one before it, but this method can't show by how much. (−1/−2) isn't settled: at a charge of −1, its hole might trap itself in so polar a crystal, and no distortion that would trap it was calculated. It isn't known whether the defect can turn positive.", "Counting from the valence-band top, the study from r²SCAN+rVV10's energies, in the same gap, has (0/−1) not settled; (−1/−2) not settled. Not all of that study's levels are settled.", "At a charge of −2, its 7 nearest P (at first 3.26 to 3.51 Å away) move about 0.05 Å outwards.", "The study in r²SCAN has these doubts, which the hybrid hasn't tested. Two or more of the vacancy's holes can bond the anions around it in many ways, and the search began from few of those. In our tests on cations' vacancies a wider one lowered some states by over 1 eV, and changed the stable charges of 25 of 38, mostly by adding a positive one low in the gap. So at the charges that hold that many holes the energy may be too high, and a stable charge or a level may be missing or wrong.", "The remaining notes are on the crystal's structure and ground state.", "At its size, the gap in r²SCAN+rVV10 is typically 20 to 40% too narrow, by our tests, and can be under half the real one."], "on_the_method": {"known_error": "This sort of defect wasn't checked systematically, but donors' levels deeper than 0.1 eV were 0.3 eV from measured ones on average, and anion vacancies' 0.5 eV."}}, "run_times": {"this_property": ["Our DFT code, r²SCAN single point (48 atoms, 8 k-points): 37 s on 4 vCPUs (AMD EPYC).", "Our DFT code, r²SCAN single point (48 atoms, 40 k-points): 25 s on 16 vCPUs (AMD EPYC).", "Our DFT code, r²SCAN single point with band energies, 2 runs (48 atoms, 24 k-points): 30 s (bands at 5 k-points) and 77 s (bands at 68 k-points) on 16 vCPUs (AMD EPYC).", "Our DFT code, HSE06 single point with band energies (48 atoms, 5 k-points, bands at 1 k-point): 4.8 min on 32 vCPUs (AMD EPYC).", "Our DFT code, r²SCAN single point with band energies (48 atoms, 24 k-points, bands at 4 k-points): 43 s on 4 vCPUs (Intel Xeon 6975P-C).", "Our DFT code, r²SCAN DFPT Γ-point phonons, permittivity and Born charges with their ground state (48 atoms, 40 k-points, further k-points of its own for the field's response): 27 min on 16 vCPUs (AMD EPYC).", "pydefect, finite-size charge corrections, 10 runs: 2 to 4 s each on 4 vCPUs, summing to 28 s.", "Its runs, timed or not, include those on the perfect crystal, and the semilocal search for the defect's structures."]}}